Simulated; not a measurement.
{"formula": "MgSiP2", "space_group": "Pna2_1", "property": "Seebeck coefficient against doping and temperature", "of": {"carriers": "electrons"}, "method": {"name": "Boltzmann equation at a constant relaxation time, on r²SCAN's bands with spin–orbit coupling", "program": "The DFT code and BoltzTraP2 26.3.1", "known_error": "In our only tests with gaps over 1 eV in r²SCAN, on three oxides and TiCoSb, whose gaps reach 2.2 eV, it fell short of all 14 measured coefficients, typically by a third. Our checks add no k-points between the lines that a note describes, so a value can occasionally be off by several times what they show, above all where many bands cross near an edge, as in a supercell."}, "notes": ["Each mass is that of one parabolic band with as many electrons and the same conductivity or Seebeck coefficient.", "The values without an axis are for grains of all orientations side by side.", "While one sign of carrier conducts, the coefficient depends on how the relaxation time changes with energy, and not on its length. The second set of values has scattering in proportion to the density of states, which in doped crystals missed measurements by more, nearly always falling short, and sometimes had the wrong sign.", "The highest power factor is sought among the dopings of 10¹⁷ to 10²¹ per cm³ that give the coefficient the carriers' own sign, and leave the Fermi level within 0.5 eV of the gap.", "Doping only moves the Fermi level in the static crystal's bands, which is crude at 10²¹ per cm³. Phonon drag and polarons are left out, and whether the crystal can be so doped or so heated isn't calculated.", "The remaining notes are on the crystal's structure and ground state.", "The gap in r²SCAN is typically 20 to 30% too narrow, by our tests."], "structure": {"cell": {"a": 6.574, "b": 8.04, "c": 6.349}, "sites": [["Mg", "4a", 0.0881, 0.1205, 0], ["Si", "4a", 0.0694, 0.626, 0.0038], ["P", "4a", 0.0524, 0.6072, 0.3593], ["P", "4a", 0.1029, 0.1458, 0.3997]], "relaxed_in": "r²SCAN", "starting_structure": "a calculated one from the Alexandria database"}, "values": {"net_doping_per_cm3": [1e+18, 1e+19, 1e+20, 1e+21], "seebeck_coefficient_microvolt_per_K": {"300 K": [-584, -388, -211, -74], "600 K": [-693, -495, -300, -121], "900 K": [-737, -539, -342, -150]}, "seebeck_coefficient_with_scattering_by_density_of_states_microvolt_per_K": {"300 K": [-492, -296, -124, -54], "600 K": [-615, -417, -229, -87], "900 K": [-680, -482, -287, -115]}, "seebeck_coefficient_by_axis_microvolt_per_K": {"a": {"300 K": [-562, -366, -188, -57], "600 K": [-667, -469, -276, -106], "900 K": [-719, -520, -324, -140]}, "b": {"300 K": [-587, -391, -212, -72], "600 K": [-694, -496, -301, -123], "900 K": [-741, -542, -345, -155]}, "c": {"300 K": [-692, -495, -303, -99], "600 K": [-749, -550, -349, -137], "900 K": [-765, -566, -367, -159]}}, "conductivity_over_relaxation_time_1e18_per_ohm_m_s": {"300 K": [0.048, 0.48, 4.6, 40], "600 K": [0.042, 0.42, 4.1, 37], "900 K": [0.037, 0.37, 3.6, 33]}, "conductivity_over_relaxation_time_by_axis_1e18_per_ohm_m_s": {"a": {"300 K": [0.086, 0.85, 7.8, 49], "600 K": [0.061, 0.61, 5.8, 44], "900 K": [0.048, 0.48, 4.7, 39]}, "b": {"300 K": [0.042, 0.42, 4.1, 35], "600 K": [0.037, 0.37, 3.6, 32], "900 K": [0.033, 0.33, 3.2, 29]}, "c": {"300 K": [0.016, 0.16, 2.0, 35], "600 K": [0.027, 0.27, 2.8, 33], "900 K": [0.029, 0.29, 2.9, 30]}}, "undoped_seebeck_coefficient_microvolt_per_K": {"900 K": null}, "undoped_seebeck_coefficient_with_scattering_by_density_of_states_microvolt_per_K": {"900 K": null}, "undoped_seebeck_coefficient_by_axis_microvolt_per_K": {"a": {"900 K": null}, "b": {"900 K": null}, "c": {"900 K": null}}, "undoped_conductivity_over_relaxation_time_1e18_per_ohm_m_s": {"900 K": null}, "undoped_conductivity_over_relaxation_time_by_axis_1e18_per_ohm_m_s": {"a": {"900 K": null}, "b": {"900 K": null}, "c": {"900 K": null}}, "undoped_carriers_of_each_sign_per_cm3": {"900 K": 380000000000000.0}, "fermi_level_above_the_conduction_band_bottom_eV": {"300 K": [-0.1, -0.04, 0.03, 0.15], "600 K": [-0.28, -0.16, -0.03, 0.13], "900 K": [-0.48, -0.3, -0.11, 0.1]}, "conductivity_mass_in_electron_masses": {"300 K": [0.59, 0.59, 0.61, 0.71], "600 K": [0.68, 0.68, 0.69, 0.77], "900 K": [0.77, 0.77, 0.78, 0.86]}, "seebeck_mass_in_electron_masses": {"300 K": [2.0, 2.0, 2.3, 2.5], "600 K": [2.3, 2.3, 2.4, 2.3], "900 K": [2.2, 2.2, 2.2, 2.0]}, "highest_power_factor_over_relaxation_time_1e10_W_per_m_K2_s": {"300 K": 27, "600 K": 58, "900 K": 76}, "doping_at_that_power_factor_per_cm3": {"300 K": 4e+20, "600 K": 6e+20, "900 K": 7e+20}, "seebeck_coefficient_at_that_power_factor_microvolt_per_K": {"300 K": -128, "600 K": -164, "900 K": -178}, "gap_of_these_bands_eV": 2.12}, "ground_state": {"method": "r²SCAN", "program": "dft", "energy_above_hull_meV_per_atom": 0, "magnetic_order": "none"}, "notes_on_the_results": {"notes": ["The bands have a gap of 2.12 eV, against a gap of 2.12 eV without spin–orbit coupling.", "Within 0.3 eV of their bottom, the conduction bands have minima at a point near k = (0.47, 0, 0) (2 valleys), at a point near k = (0.02, 0, 0.33) (2 valleys, 0.07 eV higher), at Γ (one valley, 0.16 eV higher) and at the zone-boundary point k = (0.5, 0, 0.5) (one valley, shared by 3 bands of one spin, 0.29 eV higher). Here k is in the reciprocal axes of the conventional cell. Valleys with a barrier of under 15 meV between them count as one. Where the coupling parts the spins, a valley that is named for a point may lie beside it. Where two bands cross, the interpolation can make the crossing look like a valley.", "The sums count the calculated bands' states within 1.2 eV of the band edges, with BoltzTraP2's limit on the Fermi function's argument (fd._FD_XMAX) set to 60. For the second set, our script finds the mean squared velocity at each energy in bins of 0.005 meV, on up to eight randomly shifted k-meshes.", "BoltzTraP2 interpolated the bands from 1,025 k-points that symmetry leaves distinct, and misses further points near the edges by about 2 meV. The crystal's lattice planes lie up to 8.0 Å apart, so each k-point near a band edge was put on a line of 16 across the zone, at right angles to those planes. As a check, the sums were repeated with lines of half as many, and with a Fourier series that is smoother from one line to the next, each time with other random shifts. That changes the given tables of Seebeck coefficients and conductivities by 2% or less, with a coefficient's size taken as at least 86 μV/K and at most 500. Any that it changes by over 5%, or doesn't give, is null, as is an axis's coefficient wherever its conductivity is. So is any mass or power factor that rests on one, or itself changes by over 10%, or whose best doping isn't settled.", "The undoped values hang on the gap, and the coefficient above all on the assumption that electrons and holes have the same relaxation time. At 900 K they hold only for a perfect crystal, since a real one's defects can outnumber so few carriers. At 300 and 600 K so few carriers cross the gap that they aren't given."]}, "run_times": {"this_property": ["r²SCAN+SOC single point with band energies, 4 runs (16 atoms, 36 k-points): from 19 s (bands at 30 k-points) to 77 s (bands at 252 k-points) on 16 vCPUs (AMD EPYC), summing to 2.8 min.", "r²SCAN+SOC single point with band energies, 3 runs (16 atoms, 36 k-points): from 2.9 min (bands at 194 k-points) to 3.7 min (bands at 193 k-points) on 16 vCPUs (Intel Xeon), summing to 10 min.", "BoltzTraP2, band interpolation and Boltzmann transport, 3 runs (16 atoms, 28 bands): from 41 s to 2.0 min (both of those: 1,025 irreducible k-points) on 4 vCPUs (AMD EPYC), summing to 4.5 min.", "BoltzTraP2, band interpolation and search for valleys (16 atoms, 28 bands, 451 irreducible k-points): 14 s on 4 vCPUs (AMD EPYC).", "Together these used 3.7 vCPU-hours."]}}